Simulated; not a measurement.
{"material": "amorphous SiO₂/largely crystalline HfO₂ with an oxide layer of 75% Ta and 25% Mg", "family": "dipole layers between amorphous silica and largely crystalline hafnia", "design": {"dopant": "Mg", "codopant": "Ta", "share": 75}, "added_cations_1e14_per_cm2": {"Mg": 1.81, "Ta": 5.44}, "method": "Learned potentials made this structure. NEP89 quenched the two films, and PET-MAD relaxed them, and then, with every mass set to 25 u, melted the middle of the stack at 5000 K, held it at 3200 K for 4.5 ps, cooled it to 1400 K in 9 ps and then to 100 K, and relaxed it. r²SCAN at 500 eV (PAW, Γ point, dipole correction) then relaxed it for up to 12 steps, towards 0.12 eV/Å. Atoms tagged 0 stayed where the potentials put them, and those tagged 2 moved as one body. The undoped stacks' and crystalline oxides' values were calculated beforehand in the DFT code, with the same PAW files. A threshold shift is the vacuum step of a blank, which is the same stack with a layer of HfO₂, less this stack's.", "check_against_measurements": "This method missed its check: for six elements, differences between mean shifts were 0.32 V off, where 0.25 was allowed and predicting no change gives 0.44. That supports a large change's direction, and not its size. The other quantities are unchecked.", "limits": "There is no silicon channel, gate metal or fixed charge, and the layer was put at the interface by hand. The potentials have no explicit long-range electrostatics. PET-MAD's energies favour large dipoles more than r²SCAN's do, so it probably exaggerates differences between layers. The slab's free faces can set its gap. The melt's height is fixed by an assumed volume for each oxide, which the added thickness mostly repeats.", "note": "This is one small glass. Its step scatters from glass to glass by 0.6 to 1.2 V, depending on the layer, so only the mean of many is a prediction. A state's shares are as the DFT code divides it among the atoms, and another division would give other shares.", "zero_of_the_shifts": "The blank only adds HfO₂ to HfO₂, which should shift nothing, yet its vacuum step lies 0.26 ± 0.05 V from that of the stack with no layer, for an unknown cause. So the zero of these shifts is unsure by about that much, and those from the blank were mostly more negative than the measured ones. This layer's mean shift is negative from the blank and positive from the stack with no layer, so the calculation doesn't show which way it moves a threshold.", "threshold_shift_of_all_cells_V": {"mean": -0.148, "standard_error": 0.067, "cells": 127, "mean_from_the_stack_with_no_layer": 0.116}, "r2SCAN": {"vacuum_step_hafnia_less_silica_eV": -0.739, "slab_gap_eV": 3.577, "highest_filled_state_shares": {"Si": 0.0, "O": 0.95, "Hf": 0.05, "Ta": 0.0, "Mg": 0.0}, "lowest_empty_state_shares": {"Si": 0.0, "O": 0.41, "Hf": 0.59, "Ta": 0.0, "Mg": 0.0}, "threshold_shift_V": -0.421, "largest_force_left_eV_per_angstrom": 0.103, "dopants": {"Mg": {"effective_coordination_number": 4.68, "oxygen_bond_angstrom": 2.082, "share_of_its_oxygens_on_Si": 0.1, "share_of_its_oxygens_on_Hf": 0.8}, "Ta": {"effective_coordination_number": 5.29, "oxygen_bond_angstrom": 1.96, "share_of_its_oxygens_on_Si": 0.22, "share_of_its_oxygens_on_Hf": 0.63}}, "Si_O_Si_bridges": 42, "oxygens_on_one_Si": 12, "O_O_bonds": 0}, "structure_from_the_learned_potentials": {"cell_angstrom": [10.5, 10.5, 30.0], "elements": "Si Si O O Si O Si O Si Si O O O O O O Si O O Si O O Si O O O O O Si O O O O Si O O Si Si O O Si O Si Si O O Si Si O O O O O O Si O O O O O O O Si O O Si O Si Si O O Si O O O O O O Hf O Hf O O O Hf O O O O O O O Hf O O Hf O O O Hf O Hf Hf Hf Hf O Hf O Hf Hf O Hf O O O O O Hf O O Hf Hf O O Hf Hf O O O O O O O O O Hf Hf O O O Hf O Hf Hf O Ta Mg O O O O Ta O O O Ta O Ta O O Mg O O Ta O O Ta O O", "tags": "0101000011100001110111100100111111100110000111000101011000111001111011102221111221112111112212221111212212212112212121122121211112111222112111121111111111111111111111111", "positions_angstrom": [[4.026, 0.804, 6.325], [6.396, 4.832, 13.612], [7.85, 9.579, 5.479], [8.25, 3.35, 9.812], [6.425, 9.243, 6.237], [7.815, 1.216, 8.693], [9.622, 6.257, 6.154], [5.628, 2.714, 8.972], [3.036, 1.223, 12.932], [2.148, 2.802, 10.616], [0.008, 4.529, 14.508], [0.784, 2.546, 5.634], [5.471, 4.987, 5.686], [0.204, 5.222, 5.454], [9.85, 6.064, 7.773], [6.91, 7.158, 10.146], [7.044, 2.258, 9.656], [1.56, 9.978, 9.638], [6.724, 6.075, 7.746], [5.898, 6.39, 9.149], [10.166, 4.983, 10.053], [3.219, 3.917, 10.132], [9.635, 3.561, 10.616], [9.876, 7.841, 5.807], [8.093, 5.905, 5.645], [2.749, 1.548, 14.465], [2.8, 4.302, 5.574], [1.184, 4.244, 7.647], [6.931, 7.218, 11.775], [6.678, 1.678, 11.117], [1.746, 6.239, 9.221], [2.712, 1.659, 9.678], [5.835, 3.512, 12.849], [4.598, 3.933, 9.267], [4.37, 7.055, 9.085], [3.598, 0.368, 7.859], [8.024, 10.09, 8.603], [3.041, 6.806, 10.056], [5.483, 7.765, 12.25], [4.524, 2.376, 6.169], [1.084, 0.961, 5.938], [5.212, 10.276, 5.853], [9.383, 9.387, 6.049], [9.085, 9.288, 11.487], [9.251, 3.196, 12.17], [3.111, 1.775, 17.994], [1.238, 4.073, 6.035], [2.177, 0.593, 8.647], [4.113, 4.438, 7.826], [4.623, 1.128, 12.62], [6.049, 7.687, 5.838], [2.391, 2.532, 12.174], [2.629, 0.649, 5.457], [8.415, 9.522, 10.042], [6.025, 1.926, 12.595], [6.734, 9.429, 7.839], [9.28, 9.691, 7.654], [1.032, 0.646, 7.525], [5.621, 4.988, 9.916], [0.536, 2.737, 10.345], [2.687, 8.16, 10.945], [10.432, 10.447, 5.356], [4.257, 4.004, 6.269], [9.381, 10.116, 15.907], [5.451, 9.573, 16.67], [1.667, 9.396, 11.134], [0.166, 8.9, 11.523], [0.467, 5.274, 8.667], [4.62, 2.503, 17.877], [8.197, 8.144, 12.197], [8.983, 0.199, 12.264], [6.55, 6.152, 6.152], [5.472, 9.76, 23.832], [7.937, 8.341, 22.49], [2.922, 9.884, 23.945], [4.868, 3.172, 19.407], [0.429, 3.464, 16.822], [0.188, 1.265, 21.88], [8.894, 4.37, 16.164], [10.445, 9.912, 23.988], [9.773, 1.337, 23.635], [3.994, 8.235, 14.366], [0.298, 8.1, 22.009], [1.575, 6.74, 20.222], [9.54, 4.675, 23.502], [5.944, 8.328, 19.033], [5.83, 1.501, 17.73], [9.204, 7.573, 18.589], [2.41, 2.982, 20.309], [0.332, 4.709, 21.987], [3.033, 6.542, 23.873], [7.962, 4.489, 22.318], [2.115, 10.406, 17.875], [0.537, 3.0, 23.782], [8.406, 6.367, 23.963], [6.693, 9.946, 22.262], [1.938, 9.671, 20.069], [0.279, 8.106, 14.991], [5.276, 4.948, 21.791], [1.206, 2.805, 15.039], [5.501, 1.285, 22.026], [3.93, 8.44, 19.981], [4.176, 8.224, 23.384], [1.866, 2.996, 22.256], [3.678, 5.234, 16.612], [2.689, 8.251, 21.969], [1.578, 9.947, 22.339], [3.236, 8.639, 18.093], [4.228, 1.037, 23.636], [9.037, 0.854, 20.1], [7.478, 6.064, 20.259], [9.599, 8.016, 23.54], [0.346, 6.427, 23.844], [5.285, 8.372, 21.675], [2.767, 4.789, 22.029], [2.743, 4.676, 18.316], [5.754, 1.728, 24.644], [3.825, 4.748, 20.168], [0.924, 1.059, 16.371], [8.624, 2.947, 24.344], [6.902, 6.316, 22.446], [8.326, 4.268, 19.561], [8.012, 0.857, 22.914], [9.774, 9.646, 20.591], [4.296, 4.924, 23.538], [6.297, 10.261, 18.474], [7.139, 1.453, 13.668], [7.191, 10.452, 20.365], [0.48, 9.108, 17.822], [3.453, 3.001, 23.707], [8.147, 2.588, 20.527], [4.972, 6.754, 16.791], [4.957, 5.592, 14.032], [5.525, 6.753, 23.82], [2.706, 1.133, 22.115], [1.66, 6.451, 22.275], [7.235, 7.002, 18.349], [0.172, 1.441, 18.752], [5.985, 4.28, 24.324], [10.244, 4.422, 19.368], [1.191, 3.348, 18.679], [8.58, 2.88, 17.657], [0.329, 8.238, 19.729], [6.814, 2.794, 23.404], [9.921, 6.228, 16.302], [9.036, 1.728, 13.345], [1.001, 10.101, 14.877], [2.404, 4.49, 15.201], [4.729, 3.579, 16.706], [2.285, 10.362, 12.32], [7.397, 4.568, 14.838], [3.958, 6.865, 13.042], [3.562, 5.993, 11.369], [7.132, 5.781, 12.508], [7.689, 5.134, 17.74], [9.588, 8.256, 16.608], [2.34, 6.797, 16.23], [4.082, 8.446, 16.279], [4.329, 6.499, 19.689], [0.319, 1.282, 13.769], [4.129, 1.548, 20.494], [7.758, 7.942, 16.585], [9.155, 2.338, 15.274], [1.046, 6.189, 14.983], [8.396, 0.275, 18.189], [2.032, 6.638, 13.44], [9.551, 1.306, 16.995], [2.596, 9.735, 16.042], [4.55, 10.396, 19.617]]}, "structure_after_r2SCAN": {"cell_angstrom": [10.5, 10.5, 30.0], "elements": "Si Si O O Si O Si O Si Si O O O O O O Si O O Si O O Si O O O O O Si O O O O Si O O Si Si O O Si O Si Si O O Si Si O O O O O O Si O O O O O O O Si O O Si O Si Si O O Si O O O O O O Hf O Hf O O O Hf O O O O O O O Hf O O Hf O O O Hf O Hf Hf Hf Hf O Hf O Hf Hf O Hf O O O O O Hf O O Hf Hf O O Hf Hf O O O O O O O O O Hf Hf O O O Hf O Hf Hf O Ta Mg O O O O Ta O O O Ta O Ta O O Mg O O Ta O O Ta O O", "tags": "0101000011100001110111100100111111100110000111000101011000111001111011102221111221112111112212221111212212212112212121122121211112111222112111121111111111111111111111111", "positions_angstrom": [[4.026, 0.804, 6.325], [6.328, 4.83, 13.528], [7.85, 9.579, 5.479], [8.235, 3.347, 9.82], [6.425, 9.243, 6.237], [7.815, 1.216, 8.693], [9.622, 6.257, 6.154], [5.628, 2.714, 8.972], [2.985, 1.237, 12.94], [2.131, 2.793, 10.617], [-0.086, 4.465, 14.505], [0.784, 2.546, 5.634], [5.471, 4.987, 5.686], [0.204, 5.222, 5.454], [9.85, 6.064, 7.773], [6.882, 7.186, 10.131], [7.036, 2.249, 9.659], [1.566, 9.943, 9.605], [6.724, 6.075, 7.746], [5.881, 6.401, 9.14], [10.176, 4.97, 10.056], [3.207, 3.892, 10.113], [9.629, 3.549, 10.609], [9.876, 7.841, 5.807], [8.093, 5.905, 5.645], [2.687, 1.557, 14.472], [2.8, 4.302, 5.574], [1.184, 4.244, 7.647], [6.888, 7.235, 11.76], [6.651, 1.638, 11.102], [1.727, 6.264, 9.2], [2.704, 1.623, 9.715], [5.79, 3.513, 12.746], [4.595, 3.929, 9.268], [4.351, 7.07, 9.07], [3.598, 0.368, 7.859], [8.024, 10.09, 8.603], [3.019, 6.819, 10.039], [5.433, 7.759, 12.234], [4.524, 2.376, 6.169], [1.084, 0.961, 5.938], [5.212, 10.276, 5.853], [9.383, 9.387, 6.049], [9.054, 9.295, 11.494], [9.247, 3.189, 12.163], [3.014, 1.713, 17.967], [1.238, 4.073, 6.035], [2.177, 0.593, 8.647], [4.113, 4.438, 7.826], [4.573, 1.137, 12.622], [6.049, 7.687, 5.838], [2.35, 2.554, 12.182], [2.629, 0.649, 5.457], [8.406, 9.525, 10.041], [5.981, 1.917, 12.569], [6.734, 9.429, 7.839], [9.28, 9.691, 7.654], [1.032, 0.646, 7.525], [5.604, 5.002, 9.909], [0.522, 2.718, 10.318], [2.663, 8.155, 10.969], [10.432, 10.447, 5.356], [4.257, 4.004, 6.269], [9.347, 10.087, 15.91], [5.301, 9.558, 16.632], [1.643, 9.405, 11.12], [0.138, 8.924, 11.513], [0.467, 5.274, 8.667], [4.505, 2.459, 17.873], [8.155, 8.156, 12.199], [8.928, 0.204, 12.267], [6.55, 6.152, 6.152], [5.377, 9.631, 23.824], [7.842, 8.211, 22.481], [2.827, 9.754, 23.937], [4.726, 3.114, 19.417], [0.273, 3.43, 16.846], [0.055, 1.11, 21.852], [8.76, 4.339, 16.129], [10.35, 9.782, 23.98], [9.678, 1.208, 23.627], [3.842, 8.241, 14.312], [0.195, 7.985, 21.988], [1.546, 6.599, 20.218], [9.445, 4.545, 23.494], [5.832, 8.26, 18.997], [5.728, 1.465, 17.747], [9.18, 7.405, 18.568], [2.26, 2.874, 20.29], [0.246, 4.574, 21.989], [2.938, 6.412, 23.865], [7.866, 4.36, 22.31], [2.024, 10.351, 17.884], [0.442, 2.871, 23.774], [8.311, 6.237, 23.955], [6.598, 9.816, 22.254], [1.823, 9.559, 20.085], [0.148, 8.057, 14.963], [5.163, 4.868, 21.774], [1.13, 2.77, 15.077], [5.406, 1.155, 22.018], [3.861, 8.323, 19.935], [4.082, 8.094, 23.375], [1.771, 2.867, 22.248], [3.507, 5.216, 16.663], [2.594, 8.121, 21.961], [1.483, 9.817, 22.331], [3.122, 8.57, 18.063], [4.133, 0.908, 23.628], [8.928, 0.727, 20.141], [7.37, 5.953, 20.248], [9.504, 7.886, 23.532], [0.251, 6.297, 23.836], [5.184, 8.255, 21.657], [2.672, 4.659, 22.02], [2.559, 4.618, 18.337], [5.659, 1.598, 24.636], [3.677, 4.685, 20.152], [0.827, 1.059, 16.417], [8.529, 2.817, 24.336], [6.808, 6.186, 22.437], [8.132, 4.116, 19.484], [7.917, 0.727, 22.906], [9.593, 9.454, 20.492], [4.201, 4.795, 23.529], [6.195, 10.197, 18.434], [7.076, 1.468, 13.668], [7.069, 10.336, 20.354], [0.385, 9.04, 17.825], [3.358, 2.872, 23.698], [7.98, 2.457, 20.48], [4.804, 6.734, 16.684], [4.898, 5.59, 13.938], [5.43, 6.624, 23.812], [2.612, 1.003, 22.106], [1.565, 6.321, 22.267], [7.182, 6.94, 18.405], [0.025, 1.396, 18.784], [5.89, 4.15, 24.316], [10.045, 4.344, 19.401], [1.008, 3.309, 18.709], [8.425, 2.862, 17.646], [0.259, 8.108, 19.715], [6.719, 2.664, 23.396], [9.758, 6.193, 16.235], [8.973, 1.732, 13.348], [0.795, 10.067, 14.939], [2.297, 4.452, 15.232], [4.606, 3.589, 16.753], [2.249, 10.4, 12.272], [7.306, 4.532, 14.764], [3.884, 6.874, 12.998], [3.516, 5.976, 11.332], [7.103, 5.786, 12.461], [7.529, 5.117, 17.668], [9.5, 8.202, 16.628], [2.162, 6.766, 16.232], [3.947, 8.424, 16.235], [4.271, 6.381, 19.569], [0.24, 1.252, 13.798], [4.036, 1.446, 20.483], [7.654, 8.048, 16.706], [9.051, 2.293, 15.285], [0.927, 6.151, 14.934], [8.28, 0.246, 18.185], [1.943, 6.561, 13.414], [9.442, 1.283, 17.017], [2.437, 9.708, 16.038], [4.423, 10.307, 19.57]]}, "run_times": ["melt and quench of 2 cells with the learned potential PET-MAD, 64 runs (169 atoms): 2,224 to 4,476 s each on 4 vCPUs (AMD EPYC, Intel Xeon).", "r²SCAN relaxation, 128 runs (169 atoms): 119 to 1,225 s each on 16 vCPUs (AMD EPYC, Intel Xeon).", "HSE06 single point, 4 runs (169 atoms): 440 to 830 s each on 16 vCPUs (AMD EPYC, Intel Xeon)."]}